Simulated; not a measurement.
{"formula": "Li2Ta2O3F6", "space_group": "P3_121", "property": "Bader charges", "method": {"name": "r²SCAN, with Bader's analysis of the density", "program": "our DFT code", "known_error": "In our tests on over 100 crystals, our DFT code's and VASP's mean charges of an element differed by 0.01 e in the median, and by about 0.3 e at most, in perchlorates, where our DFT code's match a calculation with all the electrons."}, "notes": ["A Bader charge is not an oxidation state: in a salt it's usually smaller, and in an alloy it also counts how the atoms share the space.", "Our own script averages the atoms' charges, and gives any maximum of the density on a bond between two like atoms of a non-metal or metalloid to those atoms.", "The values leave out spin–orbit coupling.", "The remaining notes are on the crystal's structure and ground state.", "In a wide-gap oxide of Ti, V, Nb, Ta, Mo or W, the gap in r²SCAN is typically 0 to 15% below the measured edge of absorption, by our tests.", "With spin–orbit coupling a gap in r²SCAN is usually too narrow, so it needn't be nearer the real one than the gap without."], "caution": "The crystal's structure or ground state is in some doubt; see the notes after the results.", "structure": {"cell": {"a": 5.61, "c": 20.904}, "sites": [["Li", "6c", 0.0057, 0.4541, 0.5238], ["Ta", "6c", 0.1168, 0.332, 0.3796], ["O", "3a", 0.9133, 0, "1/3"], ["O", "6c", 0.0728, 0.5745, 0.9921], ["F", "6c", 0.1234, 0.8338, 0.2362], ["F", "6c", 0.1682, 0.3574, 0.8833], ["F", "6c", 0.2872, 0.6371, 0.4436]], "relaxed_in": "r²SCAN", "starting_structure": "a calculated one from the Materials Project"}, "values": {"mean_charges_e": {"Li": 0.92, "Ta": 3.18, "O": -1.18, "F": -0.78}, "mean_basin_volumes_Å3": {"Li": 3.1, "Ta": 9.0, "O": 16.8, "F": 16.2}}, "ground_state": {"method": "r²SCAN", "program": "our DFT code", "energy_above_hull_meV_per_atom": 0, "magnetic_order": "none"}, "notes_on_the_results": {"notes": ["The basins leave out 9% of the cell, where the density is under 0.001 electrons per bohr³.", "The remaining notes are on the crystal's structure and ground state.", "The ground state's band edges weren't searched for again with spin–orbit coupling, so its gap with that may be too wide."]}, "run_times": {"this_property": ["Our DFT code, r²SCAN single point with Bader charges (39 atoms, 98 k-points): 24 s on 16 vCPUs (AMD EPYC)."]}}